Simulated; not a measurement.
{"formula": "ScCo4Ag", "space_group": "F-43m", "property": "magnetocrystalline anisotropy and orbital moments", "method": {"name": "r²SCAN with spin–orbit coupling, by second variation with a local stand-in for r²SCAN's exchange–correlation kernel in the spins' response", "program": "dft", "known_error": "We haven't tested its orbital moments against measurements."}, "notes": ["Orbital moments are means over a site's atoms, within atomic spheres, in second variation, and positive where parallel to the atom's spin.", "The finest k-mesh has 512 points, with 56 empty bands and a smearing of 0.1 eV.", "The remaining notes are on the crystal's structure and ground state.", "r²SCAN puts the magnetic metals Cr, Fe and Co too low in energy beside many of their compounds, so one that has been made can seem unstable, most of all where that element is among its competing phases.", "r²SCAN can give a metal moments that are too large, or that the real one lacks, and can choose the wrong order."], "values": {"anisotropy_constant_MJ_per_m3": null, "spin_magnetisation_T": 0.91, "orbital_moments_μB": {"spins along a": {"Sc": -0.013, "Co": 0.083}}}, "structure": {"cell": {"a": 6.847}, "sites": [["Sc", "4a", 0, 0, 0], ["Co", "16e", 0.6257, 0.6257, 0.6257], ["Ag", "4c", 0.25, 0.25, 0.25]], "relaxed_in": "r²SCAN", "starting_structure": "a calculated one from the Alexandria database"}, "ground_state": {"method": "r²SCAN", "program": "dft", "energy_above_hull_meV_per_atom": 72, "magnetic_order": "ferromagnetic"}, "notes_on_the_results": {"notes": ["Spin–orbit coupling is added to the collinear state by second variation. In r²SCAN the spin moments within atomic spheres are Sc −0.41, Co 1.87, Ag −0.04 μB.", "The crystal and its order are cubic, so to second order in the coupling no direction is favoured. The fourth-order constant that is left isn't calculated. In a metal it is usually some hundredths of a MJ/m³, but can be much more where an atom has a large orbital moment."]}, "run_times": {"this_property": ["r²SCAN single point with force-theorem magnetic anisotropy (6 atoms, 8×8×8 k-mesh, spin-polarised): 71 s on 4 vCPUs (Intel Xeon)."]}}